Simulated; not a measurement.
{"fragment": "N(CH3)3", "formula": "C3H9N", "face": "RuAl(100)", "about": "Part of a network of reactions for the thermal atomic layer deposition of RuAl on itself. The slab was cut from the crystal at rev-vdW-DF2's lattice (a = 2.993 Å), and is 8.8 Å thick, with its lowest 57% of atoms held and Al outermost. In rev-vdW-DF2 it had the lowest surface energy of 8 endings of 5 low-index faces that aren't polar, each in its smallest cell, at chemical potentials midway between those of the film's equilibria with its two neighbouring solids. In rev-vdW-DF2's tests of this slab with Cl, CO and an adatom, a finer k-mesh than the energies' moved an energy of adsorption by up to 0.02 eV (0.9%), a wider cell (where the site was the same) by 0.02 eV (0.9%), and more held layers by 0.02 eV (1.2%), where the percentages are of those energies' mean size.", "method": "Plane-wave PAW DFT. rev-vdW-DF2 made the structures and vibrations, from starts that learned potentials proposed, and r²SCAN+rVV10, optB88-vdW and RPBE are single points on those structures. optB88-vdW is close kin to rev-vdW-DF2, so their agreement shows little, and RPBE has no dispersion, so it binds large fragments too weakly. A star marks what is adsorbed. Each fragment is alone in its cell on a clean face, where a film that grows is crowded and rough. Energies are electronic, with no zero-point energy unless they say so. The slab is Al48Ru36, with its lowest 48 atoms held, in a cell of 1.07 nm² by 27.5 Å, with a dipole correction. Its k-mesh is 2×2 shifted for structures and 3×3 for energies, which are extrapolated from a Gaussian smearing of 0.2 eV. Each energy had a search for lower electronic states. rev-vdW-DF2's also tested for a magnet, and the other methods have spin only where it found one. Free molecules and solids were relaxed in rev-vdW-DF2 too, in cells and meshes of their own, and each method has one cutoff for them and the slab. Atoms count as bonded within 1.22 times the sum of their covalent radii plus 0.1 Å, and hollows of different stacking aren't told apart. Wavenumbers are with the slab held still, so by the reduced mass the stretch of a bond to one of its atoms is too low, by up to about half where that atom is much the lighter.", "search": "The learned potential PET-MAD relaxed 112 starts, which were made by docking it at random sites. It then tried 64 changes to the lowest. Another learned potential relaxed 144 more starts. DFT relaxed 2 of the proposed structures.", "known_errors": ["Against 9 binding energies of H, O and small molecules on Ru, Rh and Ir, derived from measurements, the mean absolute error was 0.33 eV (29% of the mean size) in rev-vdW-DF2, 0.49 (43%) in r²SCAN+rVV10, 0.33 (29%) in optB88-vdW and 0.29 (25%) in RPBE. In rev-vdW-DF2, all of them were too strong. RPBE's error is mostly that of NH₃ and two alkanes, which it binds too weakly or not at all. In rev-vdW-DF2, 7 differences between them of over 0.2 eV (0.61 on average) were 25% off, and 100% had the right sign. So rev-vdW-DF2 missed our pass mark (0.2 eV and 25%, with differences under 50% off and 85% right in sign). Trends between faces are barely tested. No measured case had a halogen, a precursor or a large ligand, or was on Mo or a compound.", "A random 75 early fragments were searched again, about three times as hard and from another seed. In rev-vdW-DF2 that found a state over 0.1 eV lower (3% of a mean formation energy) in 6 of them, by at most 0.8 eV. The larger ones among them had had about 50 to 65 starts on PET-MAD, where later ones have 112."], "adsorption_energy_eV": {"reaction": "N(CH3)3(g) → N(CH3)3*", "rev-vdW-DF2": -0.99, "r²SCAN+rVV10": -1.07, "optB88-vdW": -1.05, "RPBE": -0.17, "range": "0.90 eV, 110% of their mean size (0.08 eV without RPBE)", "signs": "agree"}, "formation_energy_eV": {"reaction": "3 CH4(g) + NH3(g) → N(CH3)3* + 3 H2(g)", "rev-vdW-DF2": 1.63, "r²SCAN+rVV10": 1.89, "optB88-vdW": 1.56, "RPBE": 2.99, "range": "1.43 eV, 71% of their mean size (0.33 eV without RPBE)", "signs": "agree"}, "desorption": {"about": "Whole, by detailed balance with an ideal gas, assuming that every collision sticks with no barrier, on 15 sites a nm². It may react sooner. The adsorbate's atoms vibrate harmonically on a rigid slab, with imaginary modes and those under 50 cm⁻¹ raised to that, which understates the entropy of what is loosely bound.", "°C": [200, 300, 400], "rev-vdW-DF2_zero_point_change_on_adsorbing_eV": 0.06, "free_energy_of_adsorption_at_10_Pa_eV": {"rev-vdW-DF2": [0.3, 0.55, 0.8], "r²SCAN+rVV10": [0.22, 0.47, 0.72], "optB88-vdW": [0.24, 0.49, 0.74]}, "log10_rate_constant_per_s": {"rev-vdW-DF2": [7.2, 8.8, 9.9], "r²SCAN+rVV10": [6.4, 8.1, 9.3], "optB88-vdW": [6.6, 8.3, 9.5], "range": [0.8, 0.7, 0.6]}, "unbound_at_this_structure_or_too_weakly_bound_for_a_rate_in": ["RPBE"]}, "in_rev-vdW-DF2": {"bonded": "N to 1 Al", "bonds_to_the_slab_Å": {"N5–Al(s)": [2.26]}, "own_bonds_Å": {"C1–N5": 1.48, "N5–C6": 1.48, "N5–C10": 1.48}, "bader_charge_e": -0.15, "bader_charges_e": {"C1": 0.29, "N5": -1.08, "C6": 0.29, "C10": 0.28}, "work_function_eV": {"clean": 3.36, "with_it": 2.51}, "largest_move_of_a_slab_atom_Å": 0.18, "wavenumbers_cm-1": "41 72 79 144 210 219 261 316 319 417 421 471 804 981 984 1026 1072 1073 1192 1222 1225 1376 1379 1411 1415 1420 1426 1440 1442 1454 2896 2896 2905 2974 2978 2983 3014 3016 3020", "poses_and_their_eV_above_it_on_the_structures_mesh": [["N to 1 Al", 0.0], ["no bond to the slab", 0.65]], "structure_Å": "C1 0.00 0.00 2.98; H2 -0.21 -1.02 2.63; H3 -0.80 0.66 2.61; H4 0.02 0.02 4.08; N5 1.31 0.44 2.44; C6 1.59 1.80 2.96; H7 0.84 2.50 2.58; H8 2.58 2.12 2.61; H9 1.58 1.79 4.07; C10 2.35 -0.48 2.95; H11 3.33 -0.14 2.59; H12 2.35 -0.48 4.05; H13 2.16 -1.49 2.57; Al(s) 1.28 0.45 0.18"}, "run_times": ["a search for a fragment's poses with the learned potential PET-MAD (97 atoms): 583 s on 16 vCPUs (AMD EPYC).", "relaxations with a learned potential, and not DFT (97 atoms): 6 s on one shared H100.", "rev-vdW-DF2 relaxation of a slab, 3 runs (84 to 97 atoms): 28 to 292 s each on 16 vCPUs (AMD EPYC).", "rev-vdW-DF2 single point on a slab, with a search for lower electronic states, 3 runs (84 to 97 atoms): 16 to 339 s each on 16 vCPUs (AMD EPYC).", "r²SCAN+rVV10 single point on a slab, with a search for lower electronic states, 2 runs (84 to 97 atoms): 105 to 157 s each on 16 vCPUs (AMD EPYC).", "optB88-vdW single point on a slab, with a search for lower electronic states, 2 runs (84 to 97 atoms): 30 to 69 s each on 16 vCPUs (AMD EPYC).", "RPBE single point on a slab, with a search for lower electronic states, 2 runs (84 to 97 atoms): 25 to 48 s each on 16 vCPUs (AMD EPYC).", "rev-vdW-DF2 force constants of an adsorbate by finite differences in the DFT code, 3 runs (97 atoms): 392 to 508 s each on 16 vCPUs (AMD EPYC)."]}